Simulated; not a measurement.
{"formula": "Fe2Co", "space_group": "P-1", "property": "magnetocrystalline anisotropy and orbital moments", "method": {"name": "r²SCAN with spin–orbit coupling, in the projected form, by second variation, summed by tetrahedra, without the spins' canting", "program": "dft", "known_error": "On 20 ferromagnetic metals in our tests, given their measured structures and orders, it had the measured easy direction for 16 and the anisotropy constant within a factor of two for 10, but another order can reverse its sign. r²SCAN has no unique form for spins that can tilt. On 60 random magnets with small cells, in the DFT code but with smearing, older PAW data and coarser k-meshes, the spin–orbit part in its multicollinear form, which we trust less, differed from the projected form's by a median of 21%, and had the other sign for 6."}, "notes": ["The anisotropy field is 2K/M, the magnetic hardness is √(K/μ₀M²), and the bound on the energy product is for a coercivity as large as that field.", "The anisotropy is for 0 K, and includes the dipolar energy. We haven't tested the orbital moments against measurements.", "An element's sites are numbered as they come in the structure.", "The remaining notes are on the crystal's structure and ground state.", "r²SCAN puts the magnetic metals Cr, Fe and Co too low in energy beside many of their compounds, so one that has been made can seem unstable, most of all where that element is among its competing phases.", "r²SCAN can give a metal moments that are too large, or that the real one lacks, and can choose the wrong order."], "caution": "The crystal's structure or ground state is in some doubt; see the notes after the results.", "values": {"anisotropy_constant_MJ_per_m3": 0.14, "anisotropy_energy_meV_per_magnetic_atom": 0.0099, "easy_axis": "[1 −0.40 0.27]", "hard_axis": "[1 0.36 −0.40]", "direction_is_clear_of_the_k_point_error": true, "anisotropy_field_T": 0.14, "magnetic_hardness_parameter": 0.17, "bound_on_the_energy_product_kJ_per_m3": 262, "spin_magnetisation_T": 2.47, "orbital_moments_μB": {"spins along [1 −0.40 0.27]": {"Fe1": 0.05, "Fe2": 0.051, "Fe3": 0.051, "Co": 0.074}, "spins along [−0.14 1 0.63]": {"Fe1": 0.05, "Fe2": 0.05, "Fe3": 0.051, "Co": 0.075}}}, "measured": ["Measured on Fe2Co (phase not stated): saturation magnetisation 2.43 T (298 K, saturation induction, approximate composition)."], "structure": {"cell": {"a": 2.464, "b": 4.702, "c": 6.181, "alpha": 78.01, "beta": 82.31, "gamma": 79.9}, "sites": [["Fe", "1a", 0, 0, 0], ["Fe", "1e", 0.5, 0.5, 0], ["Fe", "2i", 0.1715, 0.168, 0.3351], ["Co", "2i", 0.3331, 0.3329, 0.6661]], "relaxed_in": "r²SCAN", "starting_structure": "a calculated one from the Alexandria database"}, "ground_state": {"method": "r²SCAN", "program": "dft", "energy_above_hull_meV_per_atom": 51, "magnetic_order": "ferromagnetic"}, "notes_on_the_results": {"notes": ["Spin–orbit coupling is added to the collinear state by second variation. In r²SCAN the spin moments within atomic spheres are Fe1 2.81, Fe2 2.81, Fe3 2.84, Co 2.02 μB. The magnetic atoms are taken to be those of Fe1, Fe2, Fe3 and Co.", "The easiest direction is [1 −0.40 0.27]. Spins along [−0.14 1 0.63] cost 0.0099 meV per magnetic atom more, and along [1 0.36 −0.40], the hardest, 0.0164. The barrier between the first two is K = 0.139 MJ/m³, to within about 0.015 from the k-points and how they are summed.", "In meV per magnetic atom, the energy along [−0.14 1 0.63] less that along [1 −0.40 0.27] is made of +0.0084 from spin–orbit coupling in second variation with smearing, −0.0002 from removing the smearing and +0.0017 from the dipolar fields between the atoms (without a sample's shape). Half the change in each element's spin–orbit energy is Fe −0.0053, Co +0.0134. That splits what two elements cause together equally between them, and would add up to the first part if second order were exact.", "Orbital moments are means over a site's atoms, projected on orthogonalised (Löwdin) atomic orbitals, in second variation, and positive where parallel to the atom's spin.", "The dipolar part is summed over the spin density of the run without spin–orbit coupling. It leaves out each atom's field on itself, taking an atom to be all the points that lie nearest to it.", "In its projected form, r²SCAN sees the spin density only along the direction that is being tested, so a tilt of the spins away from that direction has no exchange field. Symmetry lets the spins cant when they lie along some of these directions. The projected form leaves out the energy of that canting, which can exceed the whole anisotropy, and reverse its sign.", "The finest k-mesh has 4,608 points. The directions' energies are summed on it by tetrahedra, which have no smearing but converge more slowly with the k-mesh. The density, the spin and orbital moments and the elements' shares have a Gaussian smearing of 0.1 eV. The PAW data and the cutoff, of 561 eV, are the defaults of the DFT code.", "The remaining notes are on the crystal's structure and ground state.", "Another structure of this formula, one from Alexandria in space group Cmmm, lies 50 meV per atom below the crystal."]}, "run_times": {"this_property": ["r²SCAN single point (6 atoms, 576 k-points, spin-polarised): 51 s on 8 vCPUs (Intel Xeon).", "NumPy and SciPy, dipolar sum over the spin density: 3 s on 8 vCPUs (Intel Xeon).", "r²SCAN single point with force-theorem magnetic anisotropy, continued from the converged state (6 atoms, 576 k-points, 4,608-point k-mesh for the non-self-consistent bands, spin-polarised): 12 min on 8 vCPUs (Intel Xeon).", "Together these used 1.7 vCPU-hours."]}}